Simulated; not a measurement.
{"material": "Cu on AlGaN₂(10-10)", "family": "contacts to nitride semiconductors", "design": {"semiconductor": "AlGaN2", "face": "(10-10)", "contact": "Cu"}, "name": "Cu on AlGaN₂(10-10)", "semiconductor": "AlGaN2", "semiconductor_face": "(10-10)", "contact": "Cu", "contact_structure": "fcc", "contact_space_group": "Fm-3m", "spin": "none, so any magnetic order is left out", "terminating_element": null, "segregated_element": null, "method": "Periodic cells of alternating semiconductor and contact, each with two interfaces and its own orientation of the contact, which takes the strain. The learned potential PET-MAD chose each cell's endings and arrangement. Our DFT code then relaxed all but the semiconductor's middle in r²SCAN (PAW, 480 eV). A barrier joins r²SCAN's Fermi level to the bulk's HSE06 band edges through the electrostatic potential in that middle, with spin–orbit coupling in the valence edge. It is the named face's, and the interface energy is the mean of that face's and the opposite one's. The interface energy is against the bulk semiconductor and the strained contact, whose strain energy is the learned potential's, at the chemical potentials given, which are in the middle of any range that is left free, and against the pure element for any added atoms. That with no reservoir has each cell at the potentials that favour it least, of those that the two crystals allow with the difference between the two mixed elements held as given. A relaxation has settled once its forces are under 0.12 eV/Å and the next step promises under 0.03 eV, or once they are under 0.35 eV/Å and two steps have gained under 0.03 eV.", "check_against_measurements": {"summary": "This method failed its comparison with measurements on such contacts. Against published electron barriers of 13 contacts on GaN and AlN, it was 1.16 eV off (root mean square), though studies of n-type and p-type layers differ by more than that among themselves. Within one study, the difference between two contacts was 1.00 eV off, which is worse than the 0.42 eV of predicting none. AlGaN₂, BN, most compounds and interface energies are unchecked. That comparison came before the search was made to favour stoichiometric faces, and a rerun of most of its cases was still worse than predicting none. The calculated gaps of GaN and AlN are 3.15 and 5.61 eV, against a measured 3.43 (Liu et al., MRS Proceedings) and 6.02 (Physical Review B 82, 075208, 2010). So these values are this method's, and aren't known to be a real contact's.", "properties": {}}, "notes": ["this face is nonpolar, but the ordered crystal's two sides differ, so the barrier is one side's, and is rough, as the potential's slope in the semiconductor's middle is followed in a straight line to the face", "every interface is clean and at 0 K; the search lets the outer 3 to 4 Å of each crystal mix, which for a reactive metal can take up most or all of the contact, as that may be only 11 Å thick", "the search is short and can miss the lowest arrangement, and the barriers have no image lowering or band bending", "the k-mesh is shifted to leave out the zone's centre, so states at a band's very edge aren't sampled; a negative barrier means that the Fermi level lies in the band, and its size is rough", "VASP supplied the band edges' small steps from the k-mesh to the true extrema, and the spin–orbit shift", "the two mixed elements' chemical potentials differ as the energies of formation of AlN and GaN do, or as nearly as the contact allows", "in choosing the cells, any more or less N than a stoichiometric face has was priced at whichever end of the semiconductor's range of chemical potentials favours it least", "AlGaN₂ is an ordered crystal, which stands for the alloy with equal parts"], "electron_barrier_eV": 2.05, "hole_barrier_eV": 2.13, "hse06_band_gap_eV": 4.18, "interface_energy_J_per_m2": 2.16, "interface_energy_with_no_reservoir_J_per_m2": 2.16, "values_are": "means over the cells", "cells_without_a_result": 0, "barrier_standard_error_eV": 0.14, "barrier_standard_error_is": "from the 0.27 eV by which such a contact's cells usually scatter", "chemical_potentials_against_the_elements_eV": {"Al": -2.6, "Ga": -0.65, "N": -0.65, "Cu": 0.0}, "cells": [{"contact_face": "(100)", "contact_strains_percent": [0.8, -0.5], "area_angstrom2": 64.1, "formula": "Al36Cu80Ga36N72", "electron_barrier_eV": 1.99, "hole_barrier_eV": 2.19, "interface_energy_J_per_m2": 2.15, "rough_electron_barrier_at_the_opposite_face_eV": 1.82, "k_mesh": [6, 2, 1], "largest_force_eV_per_angstrom": 0.113, "relaxation_settled": true, "thickest_mixed_layer_angstrom": 0.0, "contact_atoms": 80, "contact_atoms_over_3.6_angstrom_from_the_semiconductors": 60, "structure_from_the_learned_potential": {"lattice_angstrom": [[0.0, 5.098, 0.0], [-12.582, 0.0, 0.0], [1.324, -1.401, 39.236]], "species": ["Cu", "Cu", "Cu", "Cu", "Cu", "Cu", "Cu", "Cu", "Cu", "Cu", "Cu", "Cu", "Cu", "Cu", "Cu", "Cu", "Cu", "Cu", "Cu", "Cu", "N", "N", "N", "N", "Al", "Al", "Al", "Al", "Ga", "Ga", "Ga", "Ga", "N", "N", "N", "N", "N", "N", "N", "Al", "N", "Al", "Al", "Al", "N", "N", "N", "N", "Ga", "Ga", "Ga", "Ga", "Al", "N", "Al", "N", "Al", "N", "Al", "N", "Ga", "N", "Ga", "N", "Ga", "N", "Ga", "N", "Al", "N", "Al", "N", "Al", "N", "Al", "N", "Ga", "N", "Ga", "N", "Ga", "N", "Ga", "N", "Al", "N", "Al", "N", "Al", "N", "Al", "N", "Ga", "N", "Ga", "N", "Ga", "N", "Ga", "N", "Al", "N", "Al", "N", "Al", "N", "Al", "N", "Ga", "N", "Ga", "N", "Ga", "N", "Ga", "N", "Al", "N", "Al", "N", "Al", "N", "Al", "N", "Ga", "N", "Ga", "N", "Ga", "N", "Ga", "N", "Al", "Al", "Al", "Al", "N", "N", "N", "N", "N", "N", "Ga", "Ga", "N", "Ga", "N", "Ga", "Al", "Al", "N", "N", "Al", "N", "N", "Al", "N", "N", "Ga", "N", "Ga", "Ga", "N", "Ga", "Cu", "Cu", "Cu", "Cu", "Cu", "Cu", "Cu", "Cu", "Cu", "Cu", "Cu", "Cu", "Cu", "Cu", "Cu", "Cu", "Cu", "Cu", "Cu", "Cu", "Cu", "Cu", "Cu", "Cu", "Cu", "Cu", "Cu", "Cu", "Cu", "Cu", "Cu", "Cu", "Cu", "Cu", "Cu", "Cu", "Cu", "Cu", "Cu", "Cu", "Cu", "Cu", "Cu", "Cu", "Cu", "Cu", "Cu", "Cu", "Cu", "Cu", "Cu", "Cu", "Cu", "Cu", "Cu", "Cu", "Cu", "Cu", "Cu", "Cu"], "cartesian_positions_angstrom": [[-4.766, 2.195, -15.193], [-7.304, 2.176, -15.177], [-2.23, 2.166, -15.172], [-4.768, 4.625, -15.169], [-7.294, 4.624, -15.162], [-2.242, 4.622, -15.159], [-9.816, 2.118, -15.146], [-12.306, 2.108, -15.144], [-9.81, 4.625, -15.14], [-12.311, 4.623, -15.137], [-6.014, 0.873, -13.548], [-3.527, 0.868, -13.54], [-8.508, 0.834, -13.471], [-1.028, 0.821, -13.454], [-11.052, 0.784, -13.393], [-11.068, 3.338, -13.279], [-8.623, 3.372, -13.287], [-0.921, 3.359, -13.284], [-3.45, 3.397, -13.293], [-6.074, 3.403, -13.294], [-0.004, 3.23, -11.407], [-9.433, 3.23, -11.392], [-3.153, 3.223, -11.33], [-6.286, 3.221, -11.326], [-12.575, 5.077, -11.27], [-9.445, 5.076, -11.263], [-3.138, 5.067, -11.22], [-6.298, 5.065, -11.212], [-11.01, 2.555, -10.502], [-1.571, 2.553, -10.488], [-7.866, 2.552, -10.483], [-4.719, 2.55, -10.463], [-11.012, 0.604, -10.433], [-1.559, 0.602, -10.422], [-7.878, 0.601, -10.419], [-4.717, 0.598, -10.409], [-11.011, 3.21, -8.666], [-1.568, 3.208, -8.651], [-7.869, 3.208, -8.646], [-11.01, 5.099, -8.593], [-4.719, 3.206, -8.628], [-1.566, 5.096, -8.586], [-7.87, 5.096, -8.584], [-4.717, 5.093, -8.576], [-3.14, 0.582, -7.712], [-9.442, 0.584, -7.714], [-12.578, 0.584, -7.713], [-6.295, 0.581, -7.711], [-12.58, 2.551, -7.73], [-9.44, 2.551, -7.73], [-6.295, 2.549, -7.722], [-3.142, 2.55, -7.723], [-6.291, 0.007, -5.889], [-6.293, 3.21, -5.907], [-3.144, 0.007, -5.889], [-3.144, 3.211, -5.908], [-12.58, 0.008, -5.89], [-12.581, 3.21, -5.913], [-9.437, 0.008, -5.89], [-9.438, 3.21, -5.913], [-7.864, 2.55, -4.994], [-7.864, 0.584, -4.994], [-4.718, 2.55, -4.994], [-4.718, 0.584, -4.994], [-1.573, 2.55, -4.994], [-1.573, 0.584, -4.994], [-11.009, 2.55, -4.994], [-11.009, 0.584, -4.994], [-4.718, 0.012, -3.178], [-4.718, 3.217, -3.178], [-1.573, 0.012, -3.178], [-1.573, 3.217, -3.178], [-11.009, 0.012, -3.178], [-11.009, 3.217, -3.178], [-7.864, 0.012, -3.178], [-7.864, 3.217, -3.178], [-6.291, 2.55, -2.27], [-6.291, 0.584, -2.27], [-3.145, 2.55, -2.27], [-3.145, 0.584, -2.27], [-12.582, 2.55, -2.27], [-12.582, 0.584, -2.27], [-9.436, 2.55, -2.27], [-9.436, 0.584, -2.27], [-3.145, 0.012, -0.454], [-3.145, 3.217, -0.454], [-12.582, 0.012, -0.454], [-12.582, 3.217, -0.454], [-9.436, 0.012, -0.454], [-9.436, 3.217, -0.454], [-6.291, 0.012, -0.454], [-6.291, 3.217, -0.454], [-4.718, 2.55, 0.454], [-4.718, 0.584, 0.454], [-1.573, 2.55, 0.454], [-1.573, 0.584, 0.454], [-11.009, 2.55, 0.454], [-11.009, 0.584, 0.454], [-7.864, 2.55, 0.454], [-7.864, 0.584, 0.454], [-1.573, 0.012, 2.27], [-1.573, 3.217, 2.27], [-11.009, 0.012, 2.27], [-11.009, 3.217, 2.27], [-7.864, 0.012, 2.27], [-7.864, 3.217, 2.27], [-4.718, 0.012, 2.27], [-4.718, 3.217, 2.27], [-3.145, 2.55, 3.178], [-3.145, 0.584, 3.178], [-12.582, 2.55, 3.178], [-12.582, 0.584, 3.178], [-9.436, 2.55, 3.178], [-9.436, 0.584, 3.178], [-6.291, 2.55, 3.178], [-6.291, 0.584, 3.178], [-12.582, 0.012, 4.994], [-12.582, 3.217, 4.994], [-9.436, 0.012, 4.994], [-9.436, 3.217, 4.994], [-6.291, 0.012, 4.994], [-6.291, 3.217, 4.994], [-3.145, 0.012, 4.994], [-3.145, 3.217, 4.994], [-1.574, 2.551, 5.896], [-1.576, 0.588, 5.903], [-11.009, 2.55, 5.895], [-11.01, 0.588, 5.898], [-7.862, 2.551, 5.895], [-7.861, 0.588, 5.902], [-4.718, 2.551, 5.895], [-4.718, 0.588, 5.905], [-11.009, 5.113, 7.709], [-7.857, 5.114, 7.714], [-1.578, 5.114, 7.715], [-4.717, 5.114, 7.718], [-4.717, 3.22, 7.72], [-7.856, 3.218, 7.722], [-11.009, 3.217, 7.722], [-1.579, 3.218, 7.722], [-9.433, 0.586, 8.606], [-0.004, 0.587, 8.608], [-9.431, 2.542, 8.6], [-0.004, 2.542, 8.601], [-6.285, 0.588, 8.632], [-6.284, 2.544, 8.608], [-3.152, 0.588, 8.634], [-3.151, 2.545, 8.609], [-9.433, 5.123, 10.433], [-0.002, 5.123, 10.435], [-9.425, 3.237, 10.443], [-0.01, 3.237, 10.444], [-6.286, 5.124, 10.461], [-6.276, 3.239, 10.451], [-3.158, 3.239, 10.453], [-3.149, 5.124, 10.464], [-11.008, 0.624, 11.237], [-7.869, 0.622, 11.274], [-11.008, 2.529, 11.261], [-1.568, 0.622, 11.28], [-7.846, 2.536, 11.296], [-1.588, 2.536, 11.299], [-4.72, 0.622, 11.351], [-4.717, 2.547, 11.341], [-10.996, 0.698, 13.231], [-8.385, 0.688, 13.233], [-1.016, 0.689, 13.235], [-5.901, 0.671, 13.228], [-3.487, 0.674, 13.234], [-5.999, 3.244, 13.412], [-3.412, 3.243, 13.409], [-8.516, 3.278, 13.523], [-0.893, 3.277, 13.522], [-10.996, 3.293, 13.572], [-4.703, 1.957, 15.106], [-7.21, 1.939, 15.123], [-4.701, 4.542, 15.119], [-2.196, 1.942, 15.125], [-7.198, 4.577, 15.138], [-12.257, 1.928, 15.15], [-2.205, 4.575, 15.14], [-9.732, 1.928, 15.149], [-9.725, 4.614, 15.172], [-12.263, 4.614, 15.173], [-8.459, 0.722, 16.961], [-5.947, 0.715, 16.938], [-3.456, 0.716, 16.94], [-0.946, 0.724, 16.964], [-10.994, 0.727, 16.977], [-8.468, 3.261, 16.904], [-5.957, 3.254, 16.91], [-3.449, 3.255, 16.913], [-0.937, 3.262, 16.908], [-10.994, 3.265, 16.908], [-7.214, 4.531, 18.711], [-4.704, 4.533, 18.716], [-2.192, 4.534, 18.715], [-12.255, 4.532, 18.712], [-9.731, 4.53, 18.709], [-7.212, 1.994, 18.722], [-4.703, 1.993, 18.727], [-2.193, 1.997, 18.727], [-12.256, 1.999, 18.722], [-9.73, 1.998, 18.719], [-5.966, 3.274, 20.502], [-3.445, 3.279, 20.503], [-0.923, 3.274, 20.499], [-10.99, 3.264, 20.494], [-8.479, 3.265, 20.496], [-5.966, 0.709, 20.502], [-3.444, 0.712, 20.502], [-0.923, 0.71, 20.499], [-10.99, 0.706, 20.494], [-8.48, 0.705, 20.496], [-4.71, 2.004, 22.25], [-2.175, 2.003, 22.251], [-12.234, 1.987, 22.269], [-9.736, 1.977, 22.28], [-7.236, 1.99, 22.268], [-4.707, 4.546, 22.308], [-2.179, 4.545, 22.308], [-12.244, 4.53, 22.303], [-9.736, 4.522, 22.298], [-7.227, 4.534, 22.306]]}, "structure_relaxed_in_r2scan": {"lattice_angstrom": [[0.0, 5.098, 0.0], [-12.582, 0.0, 0.0], [1.329, -1.351, 39.24]], "species": ["Cu", "Cu", "Cu", "Cu", "Cu", "Cu", "Cu", "Cu", "Cu", "Cu", "Cu", "Cu", "Cu", "Cu", "Cu", "Cu", "Cu", "Cu", "Cu", "Cu", "N", "N", "N", "N", "Al", "Al", "Al", "Al", "Ga", "Ga", "Ga", "Ga", "N", "N", "N", "N", "N", "N", "N", "Al", "N", "Al", "Al", "Al", "N", "N", "N", "N", "Ga", "Ga", "Ga", "Ga", "Al", "N", "Al", "N", "Al", "N", "Al", "N", "Ga", "N", "Ga", "N", "Ga", "N", "Ga", "N", "Al", "N", "Al", "N", "Al", "N", "Al", "N", "Ga", "N", "Ga", "N", "Ga", "N", "Ga", "N", "Al", "N", "Al", "N", "Al", "N", "Al", "N", "Ga", "N", "Ga", "N", "Ga", "N", "Ga", "N", "Al", "N", "Al", "N", "Al", "N", "Al", "N", "Ga", "N", "Ga", "N", "Ga", "N", "Ga", "N", "Al", "N", "Al", "N", "Al", "N", "Al", "N", "Ga", "N", "Ga", "N", "Ga", "N", "Ga", "N", "Al", "Al", "Al", "Al", "N", "N", "N", "N", "N", "N", "Ga", "Ga", "N", "Ga", "N", "Ga", "Al", "Al", "N", "N", "Al", "N", "N", "Al", "N", "N", "Ga", "N", "Ga", "Ga", "N", "Ga", "Cu", "Cu", "Cu", "Cu", "Cu", "Cu", "Cu", "Cu", "Cu", "Cu", "Cu", "Cu", "Cu", "Cu", "Cu", "Cu", "Cu", "Cu", "Cu", "Cu", "Cu", "Cu", "Cu", "Cu", "Cu", "Cu", "Cu", "Cu", "Cu", "Cu", "Cu", "Cu", "Cu", "Cu", "Cu", "Cu", "Cu", "Cu", "Cu", "Cu", "Cu", "Cu", "Cu", "Cu", "Cu", "Cu", "Cu", "Cu", "Cu", "Cu", "Cu", "Cu", "Cu", "Cu", "Cu", "Cu", "Cu", "Cu", "Cu", "Cu"], "cartesian_positions_angstrom": [[-4.77, 2.126, -15.182], [-7.314, 2.108, -15.183], [-2.231, 2.103, -15.186], [-4.769, 4.552, -15.159], [-7.304, 4.552, -15.166], [-2.24, 4.555, -15.168], [-9.823, 2.065, -15.19], [-12.311, 2.06, -15.192], [-9.818, 4.561, -15.179], [-12.316, 4.564, -15.181], [-6.029, 0.801, -13.565], [-3.516, 0.8, -13.559], [-8.54, 0.768, -13.515], [-1.007, 0.765, -13.502], [-11.062, 0.743, -13.455], [-11.08, 3.291, -13.329], [-8.662, 3.294, -13.282], [-0.899, 3.292, -13.287], [-3.432, 3.318, -13.276], [-6.094, 3.319, -13.275], [-0.004, 3.266, -11.4], [-9.424, 3.265, -11.376], [-3.154, 3.262, -11.309], [-6.281, 3.26, -11.303], [-12.574, 5.116, -11.298], [-9.443, 5.114, -11.287], [-3.139, 5.106, -11.236], [-6.294, 5.103, -11.228], [-11.008, 2.58, -10.51], [-1.569, 2.58, -10.487], [-7.862, 2.579, -10.477], [-4.717, 2.579, -10.456], [-11.01, 0.627, -10.425], [-1.559, 0.626, -10.414], [-7.874, 0.626, -10.409], [-4.716, 0.626, -10.395], [-11.01, 3.223, -8.663], [-1.566, 3.224, -8.641], [-7.867, 3.224, -8.632], [-11.01, 5.114, -8.604], [-4.717, 3.224, -8.612], [-1.565, 5.114, -8.596], [-7.869, 5.113, -8.592], [-4.717, 5.112, -8.582], [-3.138, 0.594, -7.706], [-9.442, 0.594, -7.709], [-12.576, 0.594, -7.709], [-6.295, 0.594, -7.704], [-12.577, 2.559, -7.732], [-9.441, 2.559, -7.731], [-6.294, 2.559, -7.72], [-3.139, 2.559, -7.722], [-6.292, 0.009, -5.89], [-6.292, 3.214, -5.901], [-3.144, 0.01, -5.891], [-3.143, 3.214, -5.903], [-12.58, 0.01, -5.893], [-12.58, 3.213, -5.91], [-9.438, 0.01, -5.893], [-9.438, 3.213, -5.91], [-7.864, 2.55, -4.994], [-7.864, 0.584, -4.994], [-4.718, 2.55, -4.994], [-4.718, 0.584, -4.994], [-1.573, 2.55, -4.994], [-1.573, 0.584, -4.994], [-11.009, 2.55, -4.994], [-11.009, 0.584, -4.994], [-4.718, 0.012, -3.178], [-4.718, 3.217, -3.178], [-1.573, 0.012, -3.178], [-1.573, 3.217, -3.178], [-11.009, 0.012, -3.178], [-11.009, 3.217, -3.178], [-7.864, 0.012, -3.178], [-7.864, 3.217, -3.178], [-6.291, 2.55, -2.27], [-6.291, 0.584, -2.27], [-3.145, 2.55, -2.27], [-3.145, 0.584, -2.27], [-12.582, 2.55, -2.27], [-12.582, 0.584, -2.27], [-9.436, 2.55, -2.27], [-9.436, 0.584, -2.27], [-3.145, 0.012, -0.454], [-3.145, 3.217, -0.454], [-12.582, 0.012, -0.454], [-12.582, 3.217, -0.454], [-9.436, 0.012, -0.454], [-9.436, 3.217, -0.454], [-6.291, 0.012, -0.454], [-6.291, 3.217, -0.454], [-4.718, 2.55, 0.454], [-4.718, 0.584, 0.454], [-1.573, 2.55, 0.454], [-1.573, 0.584, 0.454], [-11.009, 2.55, 0.454], [-11.009, 0.584, 0.454], [-7.864, 2.55, 0.454], [-7.864, 0.584, 0.454], [-1.573, 0.012, 2.27], [-1.573, 3.217, 2.27], [-11.009, 0.012, 2.27], [-11.009, 3.217, 2.27], [-7.864, 0.012, 2.27], [-7.864, 3.217, 2.27], [-4.718, 0.012, 2.27], [-4.718, 3.217, 2.27], [-3.145, 2.55, 3.178], [-3.145, 0.584, 3.178], [-12.582, 2.55, 3.178], [-12.582, 0.584, 3.178], [-9.436, 2.55, 3.178], [-9.436, 0.584, 3.178], [-6.291, 2.55, 3.178], [-6.291, 0.584, 3.178], [-12.582, 0.012, 4.994], [-12.582, 3.217, 4.994], [-9.436, 0.012, 4.994], [-9.436, 3.217, 4.994], [-6.291, 0.012, 4.994], [-6.291, 3.217, 4.994], [-3.145, 0.012, 4.994], [-3.145, 3.217, 4.994], [-1.574, 2.551, 5.899], [-1.576, 0.59, 5.899], [-11.009, 2.55, 5.897], [-11.009, 0.59, 5.893], [-7.862, 2.551, 5.899], [-7.861, 0.59, 5.899], [-4.718, 2.551, 5.898], [-4.718, 0.59, 5.901], [-11.009, 5.117, 7.707], [-7.857, 5.118, 7.716], [-1.579, 5.118, 7.716], [-4.718, 5.117, 7.718], [-4.718, 3.222, 7.718], [-7.855, 3.222, 7.72], [-11.009, 3.221, 7.718], [-1.582, 3.222, 7.72], [-9.434, 0.597, 8.596], [-0.003, 0.597, 8.596], [-9.431, 2.549, 8.606], [-0.006, 2.549, 8.607], [-6.284, 0.597, 8.626], [-6.284, 2.551, 8.62], [-3.152, 0.597, 8.627], [-3.152, 2.551, 8.62], [-9.435, 5.137, 10.429], [-0.002, 5.136, 10.43], [-9.426, 3.253, 10.431], [-0.011, 3.253, 10.431], [-6.284, 5.137, 10.46], [-6.276, 3.252, 10.447], [-3.16, 3.252, 10.447], [-3.152, 5.137, 10.461], [-11.009, 0.648, 11.217], [-7.871, 0.648, 11.249], [-11.01, 2.551, 11.27], [-1.566, 0.647, 11.253], [-7.847, 2.56, 11.315], [-1.589, 2.56, 11.319], [-4.719, 0.639, 11.345], [-4.717, 2.568, 11.38], [-10.997, 0.694, 13.212], [-8.354, 0.686, 13.215], [-1.05, 0.688, 13.216], [-5.887, 0.659, 13.253], [-3.507, 0.659, 13.259], [-5.98, 3.224, 13.449], [-3.425, 3.222, 13.446], [-8.493, 3.271, 13.534], [-0.913, 3.271, 13.531], [-10.994, 3.283, 13.568], [-4.702, 1.938, 15.148], [-7.205, 1.928, 15.143], [-4.7, 4.529, 15.149], [-2.198, 1.93, 15.146], [-7.19, 4.564, 15.148], [-12.261, 1.923, 15.14], [-2.213, 4.564, 15.15], [-9.728, 1.922, 15.139], [-9.721, 4.604, 15.152], [-12.27, 4.604, 15.153], [-8.467, 0.705, 16.952], [-5.952, 0.697, 16.951], [-3.45, 0.698, 16.954], [-0.939, 0.707, 16.958], [-10.995, 0.712, 16.954], [-8.474, 3.255, 16.908], [-5.958, 3.245, 16.933], [-3.445, 3.246, 16.936], [-0.932, 3.256, 16.912], [-10.994, 3.261, 16.897], [-7.217, 4.523, 18.716], [-4.702, 4.524, 18.727], [-2.188, 4.526, 18.721], [-12.252, 4.525, 18.707], [-9.735, 4.524, 18.703], [-7.213, 1.978, 18.717], [-4.701, 1.976, 18.733], [-2.191, 1.982, 18.726], [-12.256, 1.988, 18.708], [-9.732, 1.986, 18.702], [-5.96, 3.259, 20.498], [-3.445, 3.264, 20.504], [-0.928, 3.261, 20.49], [-10.992, 3.252, 20.476], [-8.476, 3.252, 20.48], [-5.962, 0.698, 20.508], [-3.443, 0.699, 20.514], [-0.927, 0.701, 20.498], [-10.994, 0.7, 20.482], [-8.479, 0.698, 20.488], [-4.705, 1.989, 22.261], [-2.18, 1.989, 22.258], [-12.244, 1.98, 22.251], [-9.737, 1.974, 22.253], [-7.227, 1.98, 22.256], [-4.704, 4.528, 22.316], [-2.183, 4.527, 22.31], [-12.249, 4.518, 22.28], [-9.736, 4.513, 22.267], [-7.222, 4.518, 22.29]]}}, {"contact_face": "(100)", "contact_strains_percent": [6.2, 1.2], "area_angstrom2": 48.1, "formula": "Al27Cu56Ga27N54", "electron_barrier_eV": 2.12, "hole_barrier_eV": 2.07, "interface_energy_J_per_m2": 2.09, "rough_electron_barrier_at_the_opposite_face_eV": 1.83, "k_mesh": [4, 4, 1], "largest_force_eV_per_angstrom": 0.107, "relaxation_settled": true, "thickest_mixed_layer_angstrom": 0.0, "contact_atoms": 56, "contact_atoms_over_3.6_angstrom_from_the_semiconductors": 42, "structure_from_the_learned_potential": {"lattice_angstrom": [[3.145, 5.098, 0.0], [-6.291, 5.098, 0.0], [-1.573, -0.027, 38.488]], "species": ["Cu", "Cu", "Cu", "Cu", "Cu", "Cu", "Cu", "Cu", "Cu", "Cu", "Cu", "Cu", "Cu", "Cu", "N", "N", "N", "Al", "Al", "Al", "Ga", "Ga", "Ga", "N", "N", "N", "N", "N", "N", "Al", "Al", "Al", "N", "N", "N", "Ga", "Ga", "Ga", "Al", "N", "Al", "N", "Al", "N", "Ga", "N", "Ga", "N", "Ga", "N", "Al", "N", "Al", "N", "Al", "N", "Ga", "N", "Ga", "N", "Ga", "N", "Al", "N", "Al", "N", "Al", "N", "Ga", "N", "Ga", "N", "Ga", "N", "Al", "N", "Al", "N", "Al", "N", "Ga", "N", "Ga", "N", "Ga", "N", "Al", "N", "Al", "N", "Al", "N", "Ga", "N", "Ga", "N", "Ga", "N", "Al", "Al", "Al", "N", "N", "N", "N", "N", "N", "Ga", "Ga", "Ga", "Al", "Al", "N", "Al", "N", "N", "N", "N", "Ga", "Ga", "N", "Ga", "Cu", "Cu", "Cu", "Cu", "Cu", "Cu", "Cu", "Cu", "Cu", "Cu", "Cu", "Cu", "Cu", "Cu", "Cu", "Cu", "Cu", "Cu", "Cu", "Cu", "Cu", "Cu", "Cu", "Cu", "Cu", "Cu", "Cu", "Cu", "Cu", "Cu", "Cu", "Cu", "Cu", "Cu", "Cu", "Cu", "Cu", "Cu", "Cu", "Cu", "Cu", "Cu"], "cartesian_positions_angstrom": [[1.395, 3.143, -15.042], [-1.331, 7.52, -15.035], [-2.175, 3.857, -15.026], [-2.656, 9.67, -15.022], [-0.899, 1.746, -15.014], [-3.561, 6.086, -15.02], [0.02, 5.358, -15.013], [1.833, 5.052, -13.449], [-3.955, 4.262, -13.394], [-1.771, 5.688, -13.395], [-5.405, 6.354, -13.375], [-0.322, 3.507, -13.293], [-3.153, 7.84, -13.252], [0.348, 7.119, -13.174], [-3.161, 3.187, -11.456], [0.001, 3.233, -11.354], [-3.148, 8.31, -11.345], [0.017, 5.097, -11.281], [-3.126, 10.157, -11.246], [-3.136, 5.063, -11.226], [-1.565, 2.562, -10.492], [-1.571, 7.651, -10.486], [-4.722, 7.659, -10.478], [-1.564, 5.692, -10.426], [1.586, 5.701, -10.421], [-4.704, 5.692, -10.41], [-1.582, 3.208, -8.654], [-1.568, 8.305, -8.651], [1.568, 3.207, -8.642], [1.573, 5.095, -8.588], [-1.567, 5.095, -8.586], [-4.716, 5.097, -8.577], [-3.141, 5.681, -7.713], [0.001, 5.68, -7.713], [-0.001, 0.582, -7.711], [-3.145, 7.648, -7.728], [-0.004, 2.549, -7.726], [-0.001, 7.645, -7.724], [-3.144, 5.105, -5.889], [-3.146, 3.211, -5.91], [0.0, 0.007, -5.889], [-3.145, 8.308, -5.911], [0.001, 5.104, -5.889], [-0.002, 3.21, -5.911], [-1.573, 7.647, -4.994], [-1.573, 5.681, -4.994], [1.573, 2.55, -4.994], [-4.718, 5.681, -4.994], [-1.573, 2.55, -4.994], [1.573, 5.681, -4.994], [-1.573, 5.109, -3.178], [-1.573, 3.217, -3.178], [-4.718, 5.109, -3.178], [-1.573, 8.314, -3.178], [1.573, 5.109, -3.178], [1.573, 3.217, -3.178], [-3.145, 2.55, -2.27], [0.0, 5.681, -2.27], [-3.145, 7.647, -2.27], [-3.145, 5.681, -2.27], [0.0, 2.55, -2.27], [0.0, 0.584, -2.27], [0.0, 5.109, -0.454], [0.0, 3.217, -0.454], [-3.145, 5.109, -0.454], [-3.145, 3.217, -0.454], [0.0, 0.012, -0.454], [-3.145, 8.314, -0.454], [-1.573, 2.55, 0.454], [1.573, 5.681, 0.454], [-1.573, 7.647, 0.454], [-1.573, 5.681, 0.454], [1.573, 2.55, 0.454], [-4.718, 5.681, 0.454], [1.573, 5.109, 2.27], [1.573, 3.217, 2.27], [-1.573, 5.109, 2.27], [-1.573, 3.217, 2.27], [-4.718, 5.109, 2.27], [-1.573, 8.314, 2.27], [0.0, 2.55, 3.178], [0.0, 0.584, 3.178], [-3.145, 2.55, 3.178], [0.0, 5.681, 3.178], [-3.145, 7.647, 3.178], [-3.145, 5.681, 3.178], [0.0, 0.012, 4.994], [-3.145, 8.314, 4.994], [0.0, 5.109, 4.994], [0.0, 3.217, 4.994], [-3.145, 5.109, 4.994], [-3.145, 3.217, 4.994], [1.573, 2.55, 5.895], [-4.72, 5.685, 5.902], [-1.572, 2.552, 5.896], [1.572, 5.686, 5.902], [-1.573, 7.648, 5.895], [-1.572, 5.685, 5.903], [-4.72, 5.113, 7.713], [1.573, 5.113, 7.713], [-1.572, 5.114, 7.716], [-1.574, 8.315, 7.72], [1.574, 3.218, 7.721], [-1.568, 3.219, 7.723], [-3.149, 5.685, 8.614], [-0.006, 0.588, 8.623], [0.005, 5.685, 8.623], [0.001, 7.642, 8.599], [0.007, 2.541, 8.604], [-3.145, 7.64, 8.61], [-3.153, 5.132, 10.444], [0.001, 5.12, 10.451], [-3.135, 3.234, 10.441], [-3.139, 10.23, 10.454], [-3.127, 8.339, 10.445], [0.01, 3.232, 10.45], [-1.575, 5.709, 11.257], [-4.72, 5.736, 11.271], [-1.56, 2.54, 11.288], [-1.552, 7.62, 11.312], [1.564, 5.683, 11.352], [-4.695, 7.67, 11.339], [1.927, 4.587, 13.132], [-1.585, 5.274, 13.187], [-5.055, 5.982, 13.225], [-3.825, 3.784, 13.358], [-0.194, 3.119, 13.37], [0.74, 6.774, 13.388], [-2.901, 7.576, 13.43], [1.586, 2.777, 14.98], [-1.98, 3.519, 14.987], [-2.473, 9.369, 14.988], [-0.6, 1.281, 14.989], [-1.1, 7.089, 14.998], [-3.331, 5.664, 15.005], [0.236, 4.944, 15.006], [-0.195, 3.125, 16.713], [-1.545, 5.309, 16.704], [-2.892, 7.507, 16.689], [2.045, 4.585, 16.697], [0.717, 6.775, 16.679], [-3.798, 3.85, 16.689], [-5.125, 6.054, 16.694], [0.26, 4.955, 18.391], [-1.09, 7.131, 18.379], [-2.439, 9.325, 18.383], [-0.645, 1.304, 18.389], [-1.996, 3.493, 18.384], [-3.342, 5.678, 18.389], [1.607, 2.766, 18.391], [0.706, 6.777, 20.073], [-3.789, 3.852, 20.068], [-5.142, 6.042, 20.075], [-0.195, 3.13, 20.071], [-1.536, 5.313, 20.069], [-2.884, 7.502, 20.066], [2.057, 4.582, 20.078], [-1.979, 3.504, 21.768], [-3.34, 5.674, 21.742], [1.604, 2.759, 21.758], [0.262, 4.958, 21.769], [-1.098, 7.132, 21.76], [-2.427, 9.322, 21.775], [-0.655, 1.301, 21.766]]}, "structure_relaxed_in_r2scan": {"lattice_angstrom": [[3.145, 5.098, 0.0], [-6.291, 5.098, 0.0], [-1.584, -0.023, 38.562]], "species": ["Cu", "Cu", "Cu", "Cu", "Cu", "Cu", "Cu", "Cu", "Cu", "Cu", "Cu", "Cu", "Cu", "Cu", "N", "N", "N", "Al", "Al", "Al", "Ga", "Ga", "Ga", "N", "N", "N", "N", "N", "N", "Al", "Al", "Al", "N", "N", "N", "Ga", "Ga", "Ga", "Al", "N", "Al", "N", "Al", "N", "Ga", "N", "Ga", "N", "Ga", "N", "Al", "N", "Al", "N", "Al", "N", "Ga", "N", "Ga", "N", "Ga", "N", "Al", "N", "Al", "N", "Al", "N", "Ga", "N", "Ga", "N", "Ga", "N", "Al", "N", "Al", "N", "Al", "N", "Ga", "N", "Ga", "N", "Ga", "N", "Al", "N", "Al", "N", "Al", "N", "Ga", "N", "Ga", "N", "Ga", "N", "Al", "Al", "Al", "N", "N", "N", "N", "N", "N", "Ga", "Ga", "Ga", "Al", "Al", "N", "Al", "N", "N", "N", "N", "Ga", "Ga", "N", "Ga", "Cu", "Cu", "Cu", "Cu", "Cu", "Cu", "Cu", "Cu", "Cu", "Cu", "Cu", "Cu", "Cu", "Cu", "Cu", "Cu", "Cu", "Cu", "Cu", "Cu", "Cu", "Cu", "Cu", "Cu", "Cu", "Cu", "Cu", "Cu", "Cu", "Cu", "Cu", "Cu", "Cu", "Cu", "Cu", "Cu", "Cu", "Cu", "Cu", "Cu", "Cu", "Cu"], "cartesian_positions_angstrom": [[1.399, 3.14, -15.088], [-1.324, 7.525, -15.071], [-2.163, 3.85, -15.058], [-2.662, 9.659, -15.072], [-0.894, 1.742, -15.055], [-3.539, 6.09, -15.048], [0.019, 5.355, -15.032], [1.83, 5.056, -13.473], [-3.949, 4.265, -13.431], [-1.768, 5.683, -13.412], [-5.395, 6.339, -13.428], [-0.291, 3.474, -13.284], [-3.16, 7.859, -13.251], [0.336, 7.131, -13.172], [-3.162, 3.193, -11.435], [-0.005, 3.269, -11.33], [-3.15, 8.318, -11.335], [0.016, 5.127, -11.275], [-3.13, 10.171, -11.272], [-3.13, 5.075, -11.245], [-1.568, 2.576, -10.492], [-1.574, 7.66, -10.483], [-4.727, 7.666, -10.485], [-1.568, 5.701, -10.403], [1.591, 5.713, -10.406], [-4.707, 5.695, -10.41], [-1.581, 3.212, -8.642], [-1.568, 8.311, -8.64], [1.569, 3.21, -8.637], [1.575, 5.101, -8.594], [-1.57, 5.101, -8.586], [-4.718, 5.104, -8.589], [-3.144, 5.684, -7.707], [0.002, 5.682, -7.707], [-0.0, 0.585, -7.706], [-3.146, 7.65, -7.728], [-0.003, 2.55, -7.728], [-0.001, 7.646, -7.723], [-3.146, 5.106, -5.891], [-3.145, 3.211, -5.907], [-0.0, 0.008, -5.891], [-3.145, 8.308, -5.908], [0.0, 5.104, -5.89], [-0.001, 3.21, -5.909], [-1.573, 7.647, -4.994], [-1.573, 5.681, -4.994], [1.573, 2.55, -4.994], [-4.718, 5.681, -4.994], [-1.573, 2.55, -4.994], [1.573, 5.681, -4.994], [-1.573, 5.109, -3.178], [-1.573, 3.217, -3.178], [-4.718, 5.109, -3.178], [-1.573, 8.314, -3.178], [1.573, 5.109, -3.178], [1.573, 3.217, -3.178], [-3.145, 2.55, -2.27], [0.0, 5.681, -2.27], [-3.145, 7.647, -2.27], [-3.145, 5.681, -2.27], [0.0, 2.55, -2.27], [0.0, 0.584, -2.27], [0.0, 5.109, -0.454], [0.0, 3.217, -0.454], [-3.145, 5.109, -0.454], [-3.145, 3.217, -0.454], [0.0, 0.012, -0.454], [-3.145, 8.314, -0.454], [-1.573, 2.55, 0.454], [1.573, 5.681, 0.454], [-1.573, 7.647, 0.454], [-1.573, 5.681, 0.454], [1.573, 2.55, 0.454], [-4.718, 5.681, 0.454], [1.573, 5.109, 2.27], [1.573, 3.217, 2.27], [-1.573, 5.109, 2.27], [-1.573, 3.217, 2.27], [-4.718, 5.109, 2.27], [-1.573, 8.314, 2.27], [0.0, 2.55, 3.178], [0.0, 0.584, 3.178], [-3.145, 2.55, 3.178], [0.0, 5.681, 3.178], [-3.145, 7.647, 3.178], [-3.145, 5.681, 3.178], [0.0, 0.012, 4.994], [-3.145, 8.314, 4.994], [0.0, 5.109, 4.994], [0.0, 3.217, 4.994], [-3.145, 5.109, 4.994], [-3.145, 3.217, 4.994], [1.574, 2.55, 5.896], [-4.719, 5.686, 5.895], [-1.573, 2.551, 5.897], [1.573, 5.687, 5.895], [-1.572, 7.647, 5.896], [-1.572, 5.686, 5.896], [-4.719, 5.112, 7.709], [1.573, 5.112, 7.708], [-1.571, 5.114, 7.713], [-1.571, 8.314, 7.716], [1.577, 3.217, 7.717], [-1.57, 3.218, 7.718], [-3.147, 5.686, 8.602], [-0.003, 0.59, 8.604], [0.006, 5.689, 8.608], [0.001, 7.644, 8.609], [0.006, 2.541, 8.603], [-3.142, 7.639, 8.613], [-3.152, 5.134, 10.437], [0.002, 5.12, 10.439], [-3.134, 3.236, 10.44], [-3.137, 10.235, 10.438], [-3.122, 8.343, 10.429], [0.007, 3.234, 10.428], [-1.571, 5.712, 11.237], [-4.72, 5.759, 11.24], [-1.556, 2.538, 11.307], [-1.552, 7.629, 11.333], [1.571, 5.678, 11.313], [-4.696, 7.692, 11.347], [1.893, 4.6, 13.102], [-1.596, 5.292, 13.173], [-5.025, 5.962, 13.203], [-3.829, 3.776, 13.39], [-0.199, 3.117, 13.366], [0.737, 6.794, 13.421], [-2.914, 7.582, 13.429], [1.576, 2.782, 14.978], [-1.967, 3.532, 14.999], [-2.48, 9.368, 15.005], [-0.597, 1.279, 15.001], [-1.121, 7.086, 15.025], [-3.336, 5.665, 15.03], [0.236, 4.952, 15.022], [-0.194, 3.126, 16.733], [-1.546, 5.307, 16.729], [-2.908, 7.508, 16.711], [2.041, 4.586, 16.717], [0.717, 6.778, 16.694], [-3.8, 3.847, 16.706], [-5.135, 6.053, 16.713], [0.26, 4.954, 18.42], [-1.093, 7.13, 18.397], [-2.442, 9.326, 18.405], [-0.655, 1.304, 18.416], [-2.001, 3.493, 18.402], [-3.35, 5.678, 18.41], [1.601, 2.766, 18.41], [0.699, 6.778, 20.102], [-3.795, 3.853, 20.091], [-5.148, 6.043, 20.102], [-0.202, 3.129, 20.097], [-1.544, 5.313, 20.096], [-2.888, 7.501, 20.086], [2.055, 4.58, 20.109], [-1.987, 3.503, 21.797], [-3.341, 5.675, 21.776], [1.601, 2.756, 21.783], [0.245, 4.958, 21.797], [-1.107, 7.134, 21.79], [-2.426, 9.324, 21.807], [-0.656, 1.298, 21.799]]}}, {"contact_face": "(111)", "contact_strains_percent": [0.8, -4.3], "area_angstrom2": 64.1, "formula": "Al36Cu84Ga36N72", "electron_barrier_eV": 2.1, "hole_barrier_eV": 2.08, "interface_energy_J_per_m2": 2.15, "rough_electron_barrier_at_the_opposite_face_eV": 1.83, "k_mesh": [6, 2, 1], "largest_force_eV_per_angstrom": 0.1, "relaxation_settled": true, "thickest_mixed_layer_angstrom": 0.0, "contact_atoms": 84, "contact_atoms_over_3.6_angstrom_from_the_semiconductors": 60, "structure_from_the_learned_potential": {"lattice_angstrom": [[0.0, 5.098, 0.0], [-12.582, 0.0, 0.0], [0.764, 0.006, 39.421]], "species": ["Cu", "Cu", "Cu", "Cu", "Cu", "Cu", "Cu", "Cu", "Cu", "Cu", "Cu", "Cu", "Cu", "Cu", "Cu", "Cu", "Cu", "Cu", "Cu", "Cu", "Cu", "Cu", "Cu", "Cu", "N", "N", "N", "N", "Al", "Al", "Al", "Al", "Ga", "Ga", "Ga", "Ga", "N", "N", "N", "N", "N", "N", "N", "N", "Al", "Al", "Al", "Al", "N", "N", "N", "N", "Ga", "Ga", "Ga", "Ga", "Al", "N", "Al", "N", "Al", "N", "Al", "N", "Ga", "N", "Ga", "N", "Ga", "N", "Ga", "N", "Al", "N", "Al", "N", "Al", "N", "Al", "N", "Ga", "N", "Ga", "N", "Ga", "N", "Ga", "N", "Al", "N", "Al", "N", "Al", "N", "Al", "N", "Ga", "N", "Ga", "N", "Ga", "N", "Ga", "N", "Al", "N", "Al", "N", "Al", "N", "Al", "N", "Ga", "N", "Ga", "N", "Ga", "N", "Ga", "N", "Al", "N", "Al", "N", "Al", "N", "Al", "N", "Ga", "N", "Ga", "N", "Ga", "N", "Ga", "N", "Al", "Al", "Al", "Al", "N", "N", "N", "N", "N", "N", "N", "Ga", "Ga", "Ga", "Ga", "N", "N", "Al", "Al", "N", "N", "N", "Al", "Al", "N", "N", "Ga", "Ga", "Ga", "N", "Ga", "N", "Cu", "Cu", "Cu", "Cu", "Cu", "Cu", "Cu", "Cu", "Cu", "Cu", "Cu", "Cu", "Cu", "Cu", "Cu", "Cu", "Cu", "Cu", "Cu", "Cu", "Cu", "Cu", "Cu", "Cu", "Cu", "Cu", "Cu", "Cu", "Cu", "Cu", "Cu", "Cu", "Cu", "Cu", "Cu", "Cu", "Cu", "Cu", "Cu", "Cu", "Cu", "Cu", "Cu", "Cu", "Cu", "Cu", "Cu", "Cu", "Cu", "Cu", "Cu", "Cu", "Cu", "Cu", "Cu", "Cu", "Cu", "Cu", "Cu", "Cu"], "cartesian_positions_angstrom": [[-7.162, 1.012, -15.589], [-0.888, 4.8, -15.573], [-5.087, 4.79, -15.574], [-11.366, 1.029, -15.567], [-9.277, 4.795, -15.56], [-2.954, 3.515, -15.549], [-9.247, 2.289, -15.552], [-2.977, 1.028, -15.538], [-7.162, 3.537, -15.543], [-11.338, 3.499, -15.514], [-0.865, 2.27, -15.498], [-5.047, 2.307, -15.484], [-3.64, 4.821, -13.621], [-11.972, 4.848, -13.615], [-9.923, 1.0, -13.552], [-5.686, 0.977, -13.534], [-7.81, 4.885, -13.54], [-1.522, 0.927, -13.46], [-7.796, 2.222, -13.464], [-1.507, 3.565, -13.425], [-9.854, 3.523, -13.352], [-5.771, 3.53, -13.344], [-3.561, 2.261, -13.242], [-12.058, 2.256, -13.241], [-12.578, 3.2, -11.436], [-3.15, 3.199, -11.428], [-6.281, 3.229, -11.374], [-9.448, 3.233, -11.37], [-12.582, 5.081, -11.261], [-3.146, 5.081, -11.257], [-9.433, 5.091, -11.252], [-6.294, 5.088, -11.248], [-1.572, 2.549, -10.497], [-7.865, 2.567, -10.496], [-11.006, 2.554, -10.477], [-4.721, 2.551, -10.476], [-1.572, 0.587, -10.417], [-7.864, 0.608, -10.41], [-11.014, 0.597, -10.409], [-4.714, 0.595, -10.407], [-1.573, 3.207, -8.665], [-7.864, 3.212, -8.655], [-4.715, 3.209, -8.648], [-11.015, 3.21, -8.648], [-7.864, 5.102, -8.586], [-1.572, 5.097, -8.585], [-11.009, 5.099, -8.585], [-4.718, 5.098, -8.583], [-0.002, 0.582, -7.71], [-3.143, 0.582, -7.71], [-6.291, 0.584, -7.709], [-9.437, 0.584, -7.709], [-9.436, 2.551, -7.729], [-6.292, 2.55, -7.728], [-3.143, 2.548, -7.728], [-0.003, 2.548, -7.728], [-6.29, 0.008, -5.89], [-6.291, 3.211, -5.911], [-3.144, 0.007, -5.889], [-3.144, 3.21, -5.912], [-12.581, 0.007, -5.89], [-12.583, 3.21, -5.912], [-9.436, 0.008, -5.89], [-9.437, 3.211, -5.912], [-7.864, 2.55, -4.994], [-7.864, 0.584, -4.994], [-4.718, 2.55, -4.994], [-4.718, 0.584, -4.994], [-1.573, 2.55, -4.994], [-1.573, 0.584, -4.994], [-11.009, 2.55, -4.994], [-11.009, 0.584, -4.994], [-4.718, 0.012, -3.178], [-4.718, 3.217, -3.178], [-1.573, 0.012, -3.178], [-1.573, 3.217, -3.178], [-11.009, 0.012, -3.178], [-11.009, 3.217, -3.178], [-7.864, 0.012, -3.178], [-7.864, 3.217, -3.178], [-6.291, 2.55, -2.27], [-6.291, 0.584, -2.27], [-3.145, 2.55, -2.27], [-3.145, 0.584, -2.27], [-12.582, 2.55, -2.27], [-12.582, 0.584, -2.27], [-9.436, 2.55, -2.27], [-9.436, 0.584, -2.27], [-3.145, 0.012, -0.454], [-3.145, 3.217, -0.454], [-12.582, 0.012, -0.454], [-12.582, 3.217, -0.454], [-9.436, 0.012, -0.454], [-9.436, 3.217, -0.454], [-6.291, 0.012, -0.454], [-6.291, 3.217, -0.454], [-4.718, 2.55, 0.454], [-4.718, 0.584, 0.454], [-1.573, 2.55, 0.454], [-1.573, 0.584, 0.454], [-11.009, 2.55, 0.454], [-11.009, 0.584, 0.454], [-7.864, 2.55, 0.454], [-7.864, 0.584, 0.454], [-1.573, 0.012, 2.27], [-1.573, 3.217, 2.27], [-11.009, 0.012, 2.27], [-11.009, 3.217, 2.27], [-7.864, 0.012, 2.27], [-7.864, 3.217, 2.27], [-4.718, 0.012, 2.27], [-4.718, 3.217, 2.27], [-3.145, 2.55, 3.178], [-3.145, 0.584, 3.178], [-12.582, 2.55, 3.178], [-12.582, 0.584, 3.178], [-9.436, 2.55, 3.178], [-9.436, 0.584, 3.178], [-6.291, 2.55, 3.178], [-6.291, 0.584, 3.178], [-12.582, 0.012, 4.994], [-12.582, 3.217, 4.994], [-9.436, 0.012, 4.994], [-9.436, 3.217, 4.994], [-6.291, 0.012, 4.994], [-6.291, 3.217, 4.994], [-3.145, 0.012, 4.994], [-3.145, 3.217, 4.994], [-1.573, 2.551, 5.895], [-1.573, 0.588, 5.904], [-11.009, 2.55, 5.894], [-11.008, 0.587, 5.905], [-7.863, 2.55, 5.895], [-7.865, 0.587, 5.905], [-4.718, 2.551, 5.895], [-4.718, 0.588, 5.903], [-4.717, 5.115, 7.716], [-1.573, 5.116, 7.717], [-11.007, 5.11, 7.717], [-7.864, 5.11, 7.718], [-1.572, 3.221, 7.717], [-4.718, 3.221, 7.717], [-11.008, 3.215, 7.718], [-7.865, 3.215, 7.719], [-12.579, 0.587, 8.623], [-6.293, 0.587, 8.622], [-3.146, 0.594, 8.627], [-9.437, 2.539, 8.602], [-3.145, 2.552, 8.604], [-0.001, 2.544, 8.604], [-6.288, 2.544, 8.603], [-9.437, 0.581, 8.636], [-3.144, 3.252, 10.432], [-6.286, 5.118, 10.446], [-0.003, 5.119, 10.446], [-6.294, 3.23, 10.435], [-12.577, 3.231, 10.437], [-9.438, 3.214, 10.44], [-9.438, 5.102, 10.46], [-3.145, 5.141, 10.461], [-1.565, 0.633, 11.295], [-4.726, 0.631, 11.3], [-1.579, 2.562, 11.302], [-4.71, 2.562, 11.303], [-7.866, 2.535, 11.307], [-7.861, 0.584, 11.328], [-11.007, 2.535, 11.316], [-11.013, 0.583, 11.336], [-11.529, 4.83, 13.199], [-7.45, 4.828, 13.196], [-5.244, 0.957, 13.291], [-1.15, 0.959, 13.301], [-3.21, 4.774, 13.442], [-9.5, 1.015, 13.418], [-9.486, 3.485, 13.464], [-5.324, 3.526, 13.531], [-3.199, 2.323, 13.536], [-1.081, 3.553, 13.546], [-11.618, 2.304, 13.626], [-7.367, 2.27, 13.628], [-5.97, 4.861, 15.459], [-10.154, 4.822, 15.484], [-12.262, 0.951, 15.501], [-1.768, 4.842, 15.531], [-3.855, 0.987, 15.524], [-8.038, 3.584, 15.532], [-1.736, 2.247, 15.544], [-8.063, 0.969, 15.544], [-12.234, 3.584, 15.569], [-5.925, 2.244, 15.566], [-3.852, 3.562, 15.576], [-10.127, 2.258, 15.573], [-2.39, 0.999, 17.633], [-2.381, 3.546, 17.621], [-4.479, 2.271, 17.627], [-6.585, 0.993, 17.623], [-4.491, 4.828, 17.619], [-6.573, 3.555, 17.594], [-8.67, 2.276, 17.62], [-10.78, 0.988, 17.614], [-8.684, 4.819, 17.624], [-10.771, 3.55, 17.618], [-0.283, 2.269, 17.613], [-0.297, 4.824, 17.64], [-3.03, 2.272, 19.715], [-3.032, 4.824, 19.709], [-5.128, 3.55, 19.7], [-7.221, 2.275, 19.698], [-5.126, 1.0, 19.708], [-7.223, 4.821, 19.694], [-9.323, 3.549, 19.707], [-11.419, 2.271, 19.703], [-9.322, 0.997, 19.701], [-11.419, 4.821, 19.714], [-0.934, 3.546, 19.714], [-0.933, 1.0, 19.709], [-3.668, 3.545, 21.785], [-3.68, 1.006, 21.815], [-5.773, 4.822, 21.782], [-7.863, 3.549, 21.772], [-5.763, 2.281, 21.786], [-7.871, 0.998, 21.786], [-9.972, 4.821, 21.802], [-12.056, 3.54, 21.798], [-9.959, 2.274, 21.777], [-12.066, 1.001, 21.801], [-1.584, 4.826, 21.796], [-1.571, 2.271, 21.791]]}, "structure_relaxed_in_r2scan": {"lattice_angstrom": [[0.0, 5.098, 0.0], [-12.582, 0.0, 0.0], [0.821, -0.013, 39.485]], "species": ["Cu", "Cu", "Cu", "Cu", "Cu", "Cu", "Cu", "Cu", "Cu", "Cu", "Cu", "Cu", "Cu", "Cu", "Cu", "Cu", "Cu", "Cu", "Cu", "Cu", "Cu", "Cu", "Cu", "Cu", "N", "N", "N", "N", "Al", "Al", "Al", "Al", "Ga", "Ga", "Ga", "Ga", "N", "N", "N", "N", "N", "N", "N", "N", "Al", "Al", "Al", "Al", "N", "N", "N", "N", "Ga", "Ga", "Ga", "Ga", "Al", "N", "Al", "N", "Al", "N", "Al", "N", "Ga", "N", "Ga", "N", "Ga", "N", "Ga", "N", "Al", "N", "Al", "N", "Al", "N", "Al", "N", "Ga", "N", "Ga", "N", "Ga", "N", "Ga", "N", "Al", "N", "Al", "N", "Al", "N", "Al", "N", "Ga", "N", "Ga", "N", "Ga", "N", "Ga", "N", "Al", "N", "Al", "N", "Al", "N", "Al", "N", "Ga", "N", "Ga", "N", "Ga", "N", "Ga", "N", "Al", "N", "Al", "N", "Al", "N", "Al", "N", "Ga", "N", "Ga", "N", "Ga", "N", "Ga", "N", "Al", "Al", "Al", "Al", "N", "N", "N", "N", "N", "N", "N", "Ga", "Ga", "Ga", "Ga", "N", "N", "Al", "Al", "N", "N", "N", "Al", "Al", "N", "N", "Ga", "Ga", "Ga", "N", "Ga", "N", "Cu", "Cu", "Cu", "Cu", "Cu", "Cu", "Cu", "Cu", "Cu", "Cu", "Cu", "Cu", "Cu", "Cu", "Cu", "Cu", "Cu", "Cu", "Cu", "Cu", "Cu", "Cu", "Cu", "Cu", "Cu", "Cu", "Cu", "Cu", "Cu", "Cu", "Cu", "Cu", "Cu", "Cu", "Cu", "Cu", "Cu", "Cu", "Cu", "Cu", "Cu", "Cu", "Cu", "Cu", "Cu", "Cu", "Cu", "Cu", "Cu", "Cu", "Cu", "Cu", "Cu", "Cu", "Cu", "Cu", "Cu", "Cu", "Cu", "Cu"], "cartesian_positions_angstrom": [[-7.158, 1.021, -15.639], [-0.885, 4.825, -15.617], [-5.088, 4.805, -15.596], [-11.367, 1.049, -15.6], [-9.282, 4.814, -15.588], [-2.961, 3.538, -15.576], [-9.257, 2.301, -15.585], [-2.981, 1.048, -15.574], [-7.168, 3.558, -15.583], [-11.347, 3.524, -15.527], [-0.87, 2.288, -15.537], [-5.056, 2.322, -15.496], [-3.632, 4.851, -13.641], [-11.971, 4.883, -13.634], [-9.916, 1.018, -13.567], [-5.689, 0.987, -13.549], [-7.805, 4.895, -13.572], [-1.517, 0.958, -13.498], [-7.784, 2.239, -13.546], [-1.495, 3.594, -13.49], [-9.84, 3.533, -13.349], [-5.764, 3.533, -13.332], [-3.549, 2.296, -13.242], [-12.055, 2.297, -13.24], [-12.58, 3.193, -11.404], [-3.146, 3.192, -11.398], [-6.273, 3.252, -11.354], [-9.452, 3.254, -11.351], [-12.582, 5.072, -11.273], [-3.145, 5.073, -11.269], [-9.439, 5.11, -11.265], [-6.291, 5.11, -11.262], [-1.57, 2.538, -10.495], [-7.863, 2.58, -10.509], [-11.007, 2.554, -10.477], [-4.718, 2.553, -10.474], [-1.572, 0.578, -10.409], [-7.865, 0.619, -10.406], [-11.017, 0.597, -10.395], [-4.711, 0.597, -10.394], [-1.572, 3.2, -8.653], [-7.863, 3.214, -8.653], [-4.714, 3.208, -8.636], [-11.013, 3.208, -8.638], [-7.864, 5.106, -8.596], [-1.572, 5.092, -8.591], [-11.009, 5.099, -8.588], [-4.718, 5.099, -8.587], [-0.002, 0.58, -7.704], [-3.142, 0.58, -7.704], [-6.292, 0.585, -7.705], [-9.436, 0.585, -7.705], [-9.433, 2.55, -7.731], [-6.294, 2.55, -7.73], [-3.142, 2.543, -7.726], [-0.002, 2.543, -7.726], [-6.292, 0.007, -5.891], [-6.291, 3.21, -5.91], [-3.145, 0.006, -5.89], [-3.144, 3.209, -5.909], [-12.582, 0.006, -5.89], [-12.583, 3.209, -5.909], [-9.436, 0.007, -5.892], [-9.436, 3.21, -5.911], [-7.864, 2.55, -4.994], [-7.864, 0.584, -4.994], [-4.718, 2.55, -4.994], [-4.718, 0.584, -4.994], [-1.573, 2.55, -4.994], [-1.573, 0.584, -4.994], [-11.009, 2.55, -4.994], [-11.009, 0.584, -4.994], [-4.718, 0.012, -3.178], [-4.718, 3.217, -3.178], [-1.573, 0.012, -3.178], [-1.573, 3.217, -3.178], [-11.009, 0.012, -3.178], [-11.009, 3.217, -3.178], [-7.864, 0.012, -3.178], [-7.864, 3.217, -3.178], [-6.291, 2.55, -2.27], [-6.291, 0.584, -2.27], [-3.145, 2.55, -2.27], [-3.145, 0.584, -2.27], [-12.582, 2.55, -2.27], [-12.582, 0.584, -2.27], [-9.436, 2.55, -2.27], [-9.436, 0.584, -2.27], [-3.145, 0.012, -0.454], [-3.145, 3.217, -0.454], [-12.582, 0.012, -0.454], [-12.582, 3.217, -0.454], [-9.436, 0.012, -0.454], [-9.436, 3.217, -0.454], [-6.291, 0.012, -0.454], [-6.291, 3.217, -0.454], [-4.718, 2.55, 0.454], [-4.718, 0.584, 0.454], [-1.573, 2.55, 0.454], [-1.573, 0.584, 0.454], [-11.009, 2.55, 0.454], [-11.009, 0.584, 0.454], [-7.864, 2.55, 0.454], [-7.864, 0.584, 0.454], [-1.573, 0.012, 2.27], [-1.573, 3.217, 2.27], [-11.009, 0.012, 2.27], [-11.009, 3.217, 2.27], [-7.864, 0.012, 2.27], [-7.864, 3.217, 2.27], [-4.718, 0.012, 2.27], [-4.718, 3.217, 2.27], [-3.145, 2.55, 3.178], [-3.145, 0.584, 3.178], [-12.582, 2.55, 3.178], [-12.582, 0.584, 3.178], [-9.436, 2.55, 3.178], [-9.436, 0.584, 3.178], [-6.291, 2.55, 3.178], [-6.291, 0.584, 3.178], [-12.582, 0.012, 4.994], [-12.582, 3.217, 4.994], [-9.436, 0.012, 4.994], [-9.436, 3.217, 4.994], [-6.291, 0.012, 4.994], [-6.291, 3.217, 4.994], [-3.145, 0.012, 4.994], [-3.145, 3.217, 4.994], [-1.573, 2.55, 5.896], [-1.573, 0.59, 5.898], [-11.009, 2.549, 5.896], [-11.008, 0.587, 5.899], [-7.864, 2.549, 5.896], [-7.865, 0.587, 5.899], [-4.718, 2.55, 5.896], [-4.718, 0.59, 5.898], [-4.718, 5.115, 7.714], [-1.574, 5.115, 7.714], [-11.009, 5.108, 7.714], [-7.866, 5.108, 7.714], [-1.573, 3.22, 7.713], [-4.718, 3.22, 7.713], [-11.009, 3.213, 7.714], [-7.866, 3.213, 7.715], [-12.58, 0.59, 8.61], [-6.294, 0.59, 8.608], [-3.147, 0.598, 8.616], [-9.438, 2.536, 8.606], [-3.146, 2.553, 8.608], [-0.002, 2.544, 8.608], [-6.29, 2.544, 8.606], [-9.438, 0.581, 8.623], [-3.145, 3.258, 10.425], [-6.291, 5.12, 10.436], [-0.005, 5.121, 10.439], [-6.296, 3.233, 10.423], [-12.576, 3.232, 10.426], [-9.439, 3.211, 10.43], [-9.44, 5.099, 10.454], [-3.147, 5.149, 10.456], [-1.565, 0.649, 11.266], [-4.731, 0.647, 11.268], [-1.578, 2.575, 11.319], [-4.712, 2.576, 11.317], [-7.867, 2.537, 11.326], [-7.864, 0.584, 11.297], [-11.007, 2.535, 11.334], [-11.014, 0.584, 11.306], [-11.541, 4.84, 13.172], [-7.478, 4.834, 13.17], [-5.263, 0.949, 13.265], [-1.177, 0.953, 13.288], [-3.24, 4.777, 13.508], [-9.527, 1.021, 13.474], [-9.505, 3.493, 13.474], [-5.339, 3.521, 13.53], [-3.217, 2.324, 13.542], [-1.102, 3.562, 13.552], [-11.634, 2.317, 13.634], [-7.391, 2.276, 13.642], [-5.981, 4.862, 15.453], [-10.168, 4.819, 15.507], [-12.271, 0.954, 15.498], [-1.78, 4.837, 15.552], [-3.869, 0.996, 15.545], [-8.054, 3.586, 15.549], [-1.751, 2.249, 15.55], [-8.077, 0.973, 15.557], [-12.25, 3.583, 15.586], [-5.944, 2.246, 15.574], [-3.875, 3.558, 15.604], [-10.148, 2.264, 15.597], [-2.395, 1.0, 17.652], [-2.388, 3.544, 17.641], [-4.489, 2.27, 17.651], [-6.594, 0.993, 17.632], [-4.499, 4.831, 17.637], [-6.578, 3.557, 17.607], [-8.676, 2.28, 17.638], [-10.789, 0.989, 17.631], [-8.69, 4.821, 17.644], [-10.78, 3.552, 17.642], [-0.29, 2.268, 17.628], [-0.306, 4.825, 17.652], [-3.018, 2.271, 19.741], [-3.018, 4.824, 19.73], [-5.111, 3.549, 19.724], [-7.208, 2.275, 19.722], [-5.115, 1.001, 19.725], [-7.208, 4.82, 19.713], [-9.31, 3.55, 19.731], [-11.403, 2.272, 19.728], [-9.306, 0.999, 19.718], [-11.406, 4.822, 19.731], [-0.921, 3.547, 19.74], [-0.917, 1.002, 19.73], [-3.629, 3.543, 21.82], [-3.646, 1.007, 21.847], [-5.732, 4.819, 21.8], [-7.828, 3.549, 21.798], [-5.724, 2.282, 21.811], [-7.835, 0.996, 21.812], [-9.935, 4.82, 21.83], [-12.017, 3.54, 21.825], [-9.92, 2.277, 21.808], [-12.026, 1.004, 21.822], [-1.547, 4.828, 21.822], [-1.534, 2.273, 21.816]]}}, {"contact_face": "(110)", "contact_strains_percent": [6.0, -4.4], "area_angstrom2": 64.1, "formula": "Al36Cu70Ga36N72", "electron_barrier_eV": 1.98, "hole_barrier_eV": 2.2, "interface_energy_J_per_m2": 2.23, "rough_electron_barrier_at_the_opposite_face_eV": 1.72, "k_mesh": [4, 4, 1], "largest_force_eV_per_angstrom": 0.112, "relaxation_settled": true, "thickest_mixed_layer_angstrom": 0.0, "contact_atoms": 70, "contact_atoms_over_3.6_angstrom_from_the_semiconductors": 44, "structure_from_the_learned_potential": {"lattice_angstrom": [[-6.291, 0.0, 0.0], [-3.145, -10.195, 0.0], [-3.08, -2.689, 37.725]], "species": ["Cu", "Cu", "Cu", "Cu", "Cu", "Cu", "Cu", "Cu", "Cu", "Cu", "Cu", "Cu", "Cu", "Cu", "Cu", "Cu", "Cu", "Cu", "Cu", "Cu", "Cu", "N", "Al", "N", "Al", "N", "N", "Al", "Al", "Ga", "Ga", "Ga", "N", "N", "Ga", "N", "N", "N", "N", "N", "Al", "N", "Al", "Al", "Al", "N", "N", "N", "N", "Ga", "Ga", "Ga", "Ga", "Al", "N", "Al", "N", "Al", "N", "Al", "N", "Ga", "N", "Ga", "N", "Ga", "N", "Ga", "N", "Al", "N", "Al", "N", "Al", "N", "Al", "N", "Ga", "N", "Ga", "N", "Ga", "N", "Ga", "N", "Al", "N", "Al", "N", "Al", "N", "Al", "N", "Ga", "N", "Ga", "N", "Ga", "N", "Ga", "N", "Al", "N", "Al", "N", "Al", "N", "Al", "N", "Ga", "N", "Ga", "N", "Ga", "N", "Ga", "N", "Al", "N", "Al", "N", "Al", "N", "Al", "N", "Ga", "N", "Ga", "N", "Ga", "N", "Ga", "N", "Al", "Al", "Al", "Al", "N", "N", "N", "N", "N", "N", "N", "N", "Ga", "Ga", "Ga", "Ga", "Al", "Al", "Al", "Al", "N", "N", "N", "N", "N", "N", "Ga", "N", "Ga", "Ga", "N", "Ga", "Cu", "Cu", "Cu", "Cu", "Cu", "Cu", "Cu", "Cu", "Cu", "Cu", "Cu", "Cu", "Cu", "Cu", "Cu", "Cu", "Cu", "Cu", "Cu", "Cu", "Cu", "Cu", "Cu", "Cu", "Cu", "Cu", "Cu", "Cu", "Cu", "Cu", "Cu", "Cu", "Cu", "Cu", "Cu", "Cu", "Cu", "Cu", "Cu", "Cu", "Cu", "Cu", "Cu", "Cu", "Cu", "Cu", "Cu", "Cu", "Cu"], "cartesian_positions_angstrom": [[-7.814, -5.005, -15.755], [-1.022, -0.653, -15.741], [-8.179, -9.339, -15.725], [-3.282, -2.09, -15.719], [-5.54, -3.503, -15.678], [-5.93, -7.888, -15.626], [-3.768, -6.472, -15.626], [-1.331, -2.843, -14.585], [-7.947, -7.155, -14.504], [-5.191, -1.305, -14.516], [-3.974, -8.734, -14.368], [-3.65, -4.279, -14.313], [-6.116, -10.087, -14.286], [-5.74, -5.62, -14.265], [-1.553, -4.892, -13.326], [-0.881, -0.812, -13.279], [-8.191, -9.329, -13.273], [-3.23, -2.138, -13.209], [-3.583, -6.586, -13.187], [-6.043, -7.893, -13.103], [-5.799, -3.278, -13.072], [-6.307, -1.924, -11.464], [-3.122, -0.005, -11.35], [-6.273, -7.013, -11.359], [-6.276, -5.157, -11.3], [-3.164, -6.956, -11.301], [-3.145, -1.863, -11.307], [-3.145, -5.11, -11.204], [-6.269, -0.058, -11.181], [-7.863, -7.631, -10.492], [-1.567, -2.552, -10.487], [-4.721, -2.532, -10.476], [-7.838, -9.601, -10.442], [-4.728, -4.491, -10.434], [-4.713, -7.654, -10.441], [-4.709, -9.616, -10.427], [-1.555, -4.507, -10.426], [-1.567, -1.897, -8.651], [-7.863, -6.995, -8.644], [-4.731, -1.887, -8.646], [-1.578, -0.008, -8.591], [-4.722, -6.988, -8.621], [-4.705, 0.001, -8.589], [-4.724, -5.098, -8.588], [-7.858, -5.107, -8.585], [-3.143, -9.615, -7.722], [-3.146, -4.515, -7.72], [-6.288, -9.614, -7.711], [-6.292, -4.515, -7.709], [-3.145, -2.55, -7.731], [-3.143, -7.647, -7.719], [-6.295, -7.648, -7.716], [-6.295, -2.551, -7.718], [-3.145, -5.089, -5.89], [-3.145, -6.983, -5.906], [-6.29, -5.091, -5.886], [-6.292, -6.984, -5.904], [-3.144, -10.187, -5.892], [-6.291, -1.886, -5.907], [-6.29, -10.189, -5.887], [-3.146, -1.888, -5.915], [-4.718, -7.645, -4.994], [-4.718, -9.611, -4.994], [-7.864, -7.645, -4.994], [-7.864, -9.611, -4.994], [-1.573, -2.548, -4.994], [-1.573, -4.514, -4.994], [-4.718, -2.548, -4.994], [-4.718, -4.514, -4.994], [-1.573, -5.086, -3.178], [-7.864, -6.978, -3.178], [-4.718, -5.086, -3.178], [-4.718, -6.978, -3.178], [-7.864, -10.184, -3.178], [-4.718, -1.881, -3.178], [-4.718, -10.184, -3.178], [-1.573, -1.881, -3.178], [-3.145, -7.645, -2.27], [-3.145, -9.611, -2.27], [-6.291, -7.645, -2.27], [-6.291, -9.611, -2.27], [-6.291, -2.548, -2.27], [-6.291, -4.514, -2.27], [-3.145, -2.548, -2.27], [-3.145, -4.514, -2.27], [-6.291, -5.086, -0.454], [-6.291, -6.978, -0.454], [-3.145, -5.086, -0.454], [-3.145, -6.978, -0.454], [-6.291, -10.184, -0.454], [-3.145, -1.881, -0.454], [-3.145, -10.184, -0.454], [-6.291, -1.881, -0.454], [-7.864, -7.645, 0.454], [-7.864, -9.611, 0.454], [-4.718, -7.645, 0.454], [-4.718, -9.611, 0.454], [-4.718, -2.548, 0.454], [-4.718, -4.514, 0.454], [-1.573, -2.548, 0.454], [-1.573, -4.514, 0.454], [-4.718, -5.086, 2.27], [-4.718, -6.978, 2.27], [-1.573, -5.086, 2.27], [-7.864, -6.978, 2.27], [-4.718, -10.184, 2.27], [-1.573, -1.881, 2.27], [-7.864, -10.184, 2.27], [-4.718, -1.881, 2.27], [-6.291, -7.645, 3.178], [-6.291, -9.611, 3.178], [-3.145, -7.645, 3.178], [-3.145, -9.611, 3.178], [-3.145, -2.548, 3.178], [-3.145, -4.514, 3.178], [-6.291, -2.548, 3.178], [-6.291, -4.514, 3.178], [-3.145, -5.086, 4.994], [-3.145, -6.978, 4.994], [-6.291, -5.086, 4.994], [-6.291, -6.978, 4.994], [-3.145, -10.184, 4.994], [-6.291, -1.881, 4.994], [-6.291, -10.184, 4.994], [-3.145, -1.881, 4.994], [-4.718, -7.646, 5.891], [-4.719, -9.609, 5.906], [-7.863, -7.643, 5.898], [-7.864, -9.606, 5.9], [-1.573, -2.545, 5.898], [-1.572, -4.509, 5.897], [-4.718, -2.546, 5.894], [-4.72, -4.509, 5.894], [-4.719, -5.082, 7.702], [-7.859, -5.083, 7.706], [-4.721, 0.014, 7.711], [-1.574, 0.015, 7.722], [-4.716, -6.978, 7.717], [-4.717, -1.879, 7.722], [-1.574, -1.878, 7.73], [-7.862, -6.979, 7.73], [-3.147, -4.507, 8.59], [-6.287, -4.512, 8.609], [-3.141, -9.612, 8.624], [-6.302, -9.605, 8.624], [-6.277, -7.65, 8.606], [-6.287, -2.557, 8.609], [-3.153, -7.657, 8.61], [-3.148, -2.55, 8.614], [-3.138, -5.077, 10.401], [-6.283, -5.06, 10.443], [-6.289, 0.022, 10.453], [-3.155, 0.048, 10.454], [-3.147, -6.966, 10.448], [-6.265, -1.868, 10.455], [-6.256, -6.954, 10.461], [-3.157, -1.847, 10.47], [-1.583, -4.451, 11.212], [-4.719, -9.554, 11.237], [-7.845, -7.639, 11.227], [-4.697, -4.517, 11.267], [-1.569, -2.529, 11.282], [-4.694, -2.61, 11.357], [-7.881, -9.598, 11.365], [-4.69, -7.637, 11.429], [-4.412, -5.414, 13.031], [-4.122, -0.841, 13.078], [-1.968, -4.194, 13.126], [-4.755, -9.941, 13.137], [-8.639, -8.693, 13.2], [-6.514, -6.889, 13.246], [-6.217, -2.5, 13.309], [-4.447, -7.678, 14.244], [-4.11, -3.211, 14.277], [-2.013, -1.863, 14.303], [-2.329, -6.339, 14.302], [-6.675, -9.066, 14.491], [-6.32, -4.738, 14.47], [-6.0, -0.451, 14.545], [-4.286, -5.48, 15.57], [-2.127, -4.072, 15.583], [-3.91, -1.076, 15.655], [-4.787, -9.873, 15.681], [-8.813, -8.446, 15.671], [-6.537, -6.92, 15.686], [-6.182, -2.599, 15.733], [-6.804, -9.117, 16.988], [-5.917, -0.405, 17.018], [-1.9, -1.864, 16.925], [-6.353, -4.77, 16.951], [-4.117, -3.292, 16.894], [-2.299, -6.245, 16.911], [-4.537, -7.674, 16.901], [-3.885, -1.12, 18.218], [-6.143, -2.582, 18.228], [-2.098, -4.046, 18.16], [-6.571, -6.952, 18.211], [-4.319, -5.494, 18.147], [-8.835, -8.405, 18.227], [-4.793, -9.864, 18.217], [-4.113, -3.311, 19.452], [-6.357, -4.77, 19.475], [-2.304, -6.225, 19.471], [-6.823, -9.136, 19.527], [-4.568, -7.682, 19.462], [-5.901, -0.389, 19.538], [-1.859, -1.856, 19.474], [-4.335, -5.51, 20.671], [-6.611, -6.963, 20.766], [-8.84, -8.388, 20.798], [-3.874, -1.14, 20.766], [-4.788, -9.866, 20.742], [-6.117, -2.576, 20.774], [-2.083, -4.03, 20.701]]}, "structure_relaxed_in_r2scan": {"lattice_angstrom": [[-6.291, 0.0, 0.0], [-3.145, -10.195, 0.0], [-3.094, -2.685, 37.701]], "species": ["Cu", "Cu", "Cu", "Cu", "Cu", "Cu", "Cu", "Cu", "Cu", "Cu", "Cu", "Cu", "Cu", "Cu", "Cu", "Cu", "Cu", "Cu", "Cu", "Cu", "Cu", "N", "Al", "N", "Al", "N", "N", "Al", "Al", "Ga", "Ga", "Ga", "N", "N", "Ga", "N", "N", "N", "N", "N", "Al", "N", "Al", "Al", "Al", "N", "N", "N", "N", "Ga", "Ga", "Ga", "Ga", "Al", "N", "Al", "N", "Al", "N", "Al", "N", "Ga", "N", "Ga", "N", "Ga", "N", "Ga", "N", "Al", "N", "Al", "N", "Al", "N", "Al", "N", "Ga", "N", "Ga", "N", "Ga", "N", "Ga", "N", "Al", "N", "Al", "N", "Al", "N", "Al", "N", "Ga", "N", "Ga", "N", "Ga", "N", "Ga", "N", "Al", "N", "Al", "N", "Al", "N", "Al", "N", "Ga", "N", "Ga", "N", "Ga", "N", "Ga", "N", "Al", "N", "Al", "N", "Al", "N", "Al", "N", "Ga", "N", "Ga", "N", "Ga", "N", "Ga", "N", "Al", "Al", "Al", "Al", "N", "N", "N", "N", "N", "N", "N", "N", "Ga", "Ga", "Ga", "Ga", "Al", "Al", "Al", "Al", "N", "N", "N", "N", "N", "N", "Ga", "N", "Ga", "Ga", "N", "Ga", "Cu", "Cu", "Cu", "Cu", "Cu", "Cu", "Cu", "Cu", "Cu", "Cu", "Cu", "Cu", "Cu", "Cu", "Cu", "Cu", "Cu", "Cu", "Cu", "Cu", "Cu", "Cu", "Cu", "Cu", "Cu", "Cu", "Cu", "Cu", "Cu", "Cu", "Cu", "Cu", "Cu", "Cu", "Cu", "Cu", "Cu", "Cu", "Cu", "Cu", "Cu", "Cu", "Cu", "Cu", "Cu", "Cu", "Cu", "Cu", "Cu"], "cartesian_positions_angstrom": [[-7.804, -5.008, -15.763], [-0.998, -0.655, -15.753], [-8.174, -9.347, -15.74], [-3.264, -2.089, -15.734], [-5.531, -3.507, -15.695], [-5.911, -7.88, -15.624], [-3.759, -6.479, -15.632], [-1.32, -2.84, -14.612], [-7.938, -7.156, -14.518], [-5.168, -1.316, -14.544], [-3.951, -8.738, -14.381], [-3.64, -4.277, -14.337], [-6.092, -10.092, -14.31], [-5.741, -5.621, -14.289], [-1.55, -4.878, -13.337], [-0.842, -0.844, -13.298], [-8.163, -9.343, -13.3], [-3.21, -2.146, -13.215], [-3.569, -6.604, -13.189], [-6.041, -7.88, -13.094], [-5.799, -3.257, -13.084], [-6.315, -1.897, -11.459], [-3.138, 0.012, -11.353], [-6.275, -7.006, -11.342], [-6.277, -5.145, -11.324], [-3.173, -6.933, -11.288], [-3.15, -1.847, -11.308], [-3.138, -5.089, -11.22], [-6.272, -0.021, -11.214], [-7.87, -7.621, -10.495], [-1.568, -2.54, -10.495], [-4.731, -2.52, -10.491], [-7.847, -9.59, -10.42], [-4.727, -4.484, -10.429], [-4.717, -7.647, -10.44], [-4.717, -9.607, -10.422], [-1.551, -4.497, -10.414], [-1.568, -1.893, -8.648], [-7.865, -6.989, -8.638], [-4.732, -1.885, -8.647], [-1.58, -0.003, -8.602], [-4.724, -6.984, -8.613], [-4.711, 0.005, -8.595], [-4.724, -5.093, -8.601], [-7.859, -5.1, -8.594], [-3.147, -9.612, -7.716], [-3.147, -4.513, -7.716], [-6.29, -9.613, -7.707], [-6.291, -4.513, -7.707], [-3.148, -2.549, -7.738], [-3.144, -7.646, -7.721], [-6.297, -7.647, -7.718], [-6.296, -2.551, -7.723], [-3.146, -5.089, -5.895], [-3.144, -6.984, -5.905], [-6.29, -5.091, -5.891], [-6.292, -6.985, -5.904], [-3.146, -10.188, -5.895], [-6.291, -1.887, -5.908], [-6.291, -10.19, -5.892], [-3.146, -1.89, -5.916], [-4.718, -7.645, -4.994], [-4.718, -9.611, -4.994], [-7.864, -7.645, -4.994], [-7.864, -9.611, -4.994], [-1.573, -2.548, -4.994], [-1.573, -4.514, -4.994], [-4.718, -2.548, -4.994], [-4.718, -4.514, -4.994], [-1.573, -5.086, -3.178], [-7.864, -6.978, -3.178], [-4.718, -5.086, -3.178], [-4.718, -6.978, -3.178], [-7.864, -10.184, -3.178], [-4.718, -1.881, -3.178], [-4.718, -10.184, -3.178], [-1.573, -1.881, -3.178], [-3.145, -7.645, -2.27], [-3.145, -9.611, -2.27], [-6.291, -7.645, -2.27], [-6.291, -9.611, -2.27], [-6.291, -2.548, -2.27], [-6.291, -4.514, -2.27], [-3.145, -2.548, -2.27], [-3.145, -4.514, -2.27], [-6.291, -5.086, -0.454], [-6.291, -6.978, -0.454], [-3.145, -5.086, -0.454], [-3.145, -6.978, -0.454], [-6.291, -10.184, -0.454], [-3.145, -1.881, -0.454], [-3.145, -10.184, -0.454], [-6.291, -1.881, -0.454], [-7.864, -7.645, 0.454], [-7.864, -9.611, 0.454], [-4.718, -7.645, 0.454], [-4.718, -9.611, 0.454], [-4.718, -2.548, 0.454], [-4.718, -4.514, 0.454], [-1.573, -2.548, 0.454], [-1.573, -4.514, 0.454], [-4.718, -5.086, 2.27], [-4.718, -6.978, 2.27], [-1.573, -5.086, 2.27], [-7.864, -6.978, 2.27], [-4.718, -10.184, 2.27], [-1.573, -1.881, 2.27], [-7.864, -10.184, 2.27], [-4.718, -1.881, 2.27], [-6.291, -7.645, 3.178], [-6.291, -9.611, 3.178], [-3.145, -7.645, 3.178], [-3.145, -9.611, 3.178], [-3.145, -2.548, 3.178], [-3.145, -4.514, 3.178], [-6.291, -2.548, 3.178], [-6.291, -4.514, 3.178], [-3.145, -5.086, 4.994], [-3.145, -6.978, 4.994], [-6.291, -5.086, 4.994], [-6.291, -6.978, 4.994], [-3.145, -10.184, 4.994], [-6.291, -1.881, 4.994], [-6.291, -10.184, 4.994], [-3.145, -1.881, 4.994], [-4.718, -7.647, 5.898], [-4.719, -9.608, 5.906], [-7.864, -7.644, 5.903], [-7.864, -9.605, 5.9], [-1.573, -2.545, 5.903], [-1.571, -4.508, 5.895], [-4.717, -2.547, 5.9], [-4.719, -4.508, 5.892], [-4.719, -5.08, 7.704], [-7.86, -5.079, 7.707], [-4.72, 0.017, 7.714], [-1.574, 0.017, 7.727], [-4.716, -6.977, 7.719], [-4.715, -1.878, 7.723], [-1.573, -1.878, 7.729], [-7.864, -6.977, 7.73], [-3.147, -4.5, 8.584], [-6.287, -4.506, 8.603], [-3.14, -9.606, 8.621], [-6.302, -9.6, 8.624], [-6.282, -7.647, 8.616], [-6.286, -2.554, 8.618], [-3.153, -7.653, 8.625], [-3.147, -2.545, 8.63], [-3.141, -5.071, 10.398], [-6.284, -5.052, 10.442], [-6.286, 0.028, 10.457], [-3.157, 0.055, 10.46], [-3.151, -6.961, 10.452], [-6.26, -1.86, 10.445], [-6.264, -6.946, 10.45], [-3.148, -1.841, 10.47], [-1.586, -4.437, 11.191], [-4.718, -9.541, 11.23], [-7.845, -7.615, 11.265], [-4.695, -4.508, 11.251], [-1.558, -2.515, 11.308], [-4.691, -2.596, 11.388], [-7.88, -9.583, 11.36], [-4.701, -7.622, 11.452], [-4.422, -5.406, 13.017], [-4.138, -0.825, 13.086], [-1.951, -4.221, 13.114], [-4.753, -9.949, 13.13], [-8.641, -8.72, 13.201], [-6.506, -6.885, 13.256], [-6.226, -2.482, 13.314], [-4.448, -7.683, 14.246], [-4.12, -3.211, 14.277], [-2.016, -1.863, 14.307], [-2.318, -6.344, 14.31], [-6.678, -9.071, 14.497], [-6.317, -4.734, 14.481], [-6.007, -0.447, 14.564], [-4.278, -5.474, 15.564], [-2.132, -4.073, 15.574], [-3.917, -1.083, 15.657], [-4.791, -9.869, 15.683], [-8.808, -8.443, 15.672], [-6.544, -6.929, 15.689], [-6.181, -2.598, 15.733], [-6.801, -9.118, 16.98], [-5.918, -0.404, 17.009], [-1.9, -1.868, 16.908], [-6.352, -4.773, 16.934], [-4.117, -3.297, 16.882], [-2.302, -6.244, 16.901], [-4.538, -7.668, 16.885], [-3.889, -1.118, 18.202], [-6.142, -2.588, 18.212], [-2.094, -4.046, 18.142], [-6.573, -6.949, 18.196], [-4.325, -5.499, 18.135], [-8.831, -8.405, 18.216], [-4.792, -9.863, 18.207], [-4.11, -3.311, 19.429], [-6.356, -4.769, 19.449], [-2.308, -6.221, 19.45], [-6.819, -9.137, 19.508], [-4.568, -7.688, 19.446], [-5.907, -0.393, 19.517], [-1.861, -1.851, 19.454], [-4.335, -5.509, 20.646], [-6.612, -6.965, 20.747], [-8.842, -8.39, 20.776], [-3.88, -1.141, 20.744], [-4.787, -9.867, 20.726], [-6.116, -2.568, 20.76], [-2.078, -4.025, 20.673]]}}], "run_times": ["structure search with the learned potential PET-MAD, 5 runs (164 to 228 atoms): 639 to 1,074 s each on 16 vCPUs (AMD EPYC, Intel Xeon).", "r²SCAN relaxation in our DFT code, 4 runs (164 to 228 atoms): 273 to 1,019 s each on 16 vCPUs (AMD EPYC).", "r²SCAN single point in our DFT code (224 atoms): 2,713 s on 16 vCPUs (AMD EPYC).", "r²SCAN single point in our DFT code, 3 runs (164 to 228 atoms): 328 to 684 s each on 16 vCPUs (AMD EPYC, Intel Xeon)."]}